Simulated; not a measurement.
{"formula": "Li3CaMnN3", "space_group": "R-3", "property": "altermagnetism and spin splitting", "method": {"name": "r²SCAN", "program": "dft", "known_error": "Its classing of a given order agreed with a second analysis for all 137 antiferromagnets in our tests, so it is as sure as the calculated order and structure."}, "notes": ["The remaining notes are on the crystal's structure and ground state.", "r²SCAN can choose the wrong magnetic order, or give one to a crystal that really has none."], "caution": "The crystal's structure or ground state is in some doubt; see the notes after the results.", "values": {"is_altermagnet": false, "largest_spin_moment_within_a_sphere_μB": 1.62}, "structure": {"cell": {"a": 5.698, "c": 18.412}, "sites": [["Li", "18f", 0.0237, 0.3927, 0.3708], ["Ca", "6c", 0, 0, 0.1625], ["Mn", "6c", 0, 0, 0.4363], ["N", "18f", 0.0058, 0.3017, 0.5868]], "relaxed_in": "r²SCAN", "starting_structure": "a calculated one from the Materials Project"}, "ground_state": {"method": "r²SCAN", "program": "dft", "energy_above_hull_meV_per_atom": 0, "magnetic_order": "antiferromagnetic"}, "notes_on_the_results": {"notes": ["In the calculated order, spins are opposed in all of the Mn–Mn pairs at 2.35 Å. The real crystal's pattern can be another.", "It isn't an altermagnet, since an inversion takes one spin's atoms to the other's, which makes the two spins' bands the same at every k-point. None of the orders that were searched is one.", "The remaining notes are on the crystal's structure and ground state.", "Without a U, the gap in r²SCAN of a compound with moments on an open d shell can be several times too narrow."]}}